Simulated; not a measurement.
{"material": "Al0.75Sc0.25N with O on 6.25% of the anion sites and compensating vacancies on 2.08% of the cation sites, as a (0001) film at -2% biaxial strain", "series": ["Al0.75Sc0.25N with 3 O on anion sites and 1 cation vacancy, in a cell of 48 formula units, as a film: the strain changes"], "method": "Plane-wave PAW DFT in our DFT code, with static nuclei, in a neutral periodic cell of 48 formula units, Al35Sc12N45O3. Structures were searched with the learned potential PET-MAD, which also proposed the steps, and relaxed on r²SCAN+rVV10's forces at the k-point (¼, ¼, ¼). Values in r²SCAN, PBEsol and LDA are each relaxed again in that functional, on its own lattice, and HSE06's are single points on the r²SCAN+rVV10 structures. Energies, gaps and charges are taken on four k-points that include Γ, after a search for lower electronic states, which also tries spin in the main method, and in the others if the gap is narrow. A gap is between the last filled and the first empty level there, a defect's included. The smooth cutoff is centred at 570 eV, or 510 eV in HSE06. The film is a bulk cell with no surfaces, whose plane is held at this strain from the same composition's stress-free wurtzite phase (positive is tensile). Its height is free. The cations are in one fixed quasi-random arrangement. Coordinations are Hoppe's effective ones, with their weighted bond lengths. The dopants' and vacancies' sites aren't searched again in the reversed state, so it can differ in energy. Uniform reversal is a climbing elastic band on which the columns of atoms along c are held in step. The atoms are otherwise free. A barrier is its top over the starting state. That top wasn't tested for a second unstable direction, so a lower way may lie beside it. The polarisation is half the charge that a reversal moves along c, by Berry phases. Those phases, and the images' and the reversed state's energies, are at (¼, ¼, ¼). The steepest slope is the field along c at which the band's own path would run downhill throughout. Nothing is relaxed in a field, so it only estimates the intrinsic coercive field. Real films switch by nuclei and moving walls, at lower fields. The free path holds no atoms, and its barrier depends on the cell's size. It was searched with PET-MAD, on which its way between the saddles rests. The other methods have only the saddle that is highest in the main one.", "known_errors": ["The checks against measurements give mean differences, for r²SCAN+rVV10 unless another method is named. Our marks were set beforehand. A value's is in brackets, and changes between compositions or stresses have to be within 50% of their size, with 80% going the right way.", "The polarisation, against the remanent one of AlScN, AlBN, AlYN, AlGdN, GaScN and ZnMgO films: 7% off on 15 values (mark 10%); the changes are 37% off; 6 of 6 go the right way. This met our marks.", "The steepest slope of a uniform reversal's energy against its polarisation, in stress-free cells, against alloy films' coercive fields: 4.0 times as large on 9 values (mark 50%). This missed our marks. In clamped AlScN it's 6 times. Films switch by nuclei and moving walls.", "That slope's relative changes, against those of coercive fields: the changes are 39% off; 12 of 14 go the right way. This met our marks.", "Barriers have no measured values. Other dopants weren't checked, nor the effects of vacancies.", "VASP's r²SCAN+rVV10 differs by 1% on 6 barriers (of 228 meV per formula unit on average).", "In undoped crystals, on 24 barriers (of 409 meV per formula unit on average), the differences from the RPA are 3% for r²SCAN+rVV10, 4% for r²SCAN, 8% for PBEsol, 4% for LDA and 2% for HSE06.", "The free path is searched twice, the second time harder, and the lower sound one is kept. ", "Our DFT code warns that the Berry phases' mesh is coarse, but 2×2×4 k-points changed 7 polarisations by 0.2% at most.", "Another quasi-random arrangement of the dopants changed 12 uniform barriers by 4% on average, and 19 meV per formula unit at most."], "starting_state": {"r²SCAN+rVV10": {"a_A": 3.157, "c_A": 5.092, "c_over_a": 1.613, "mean_u": 0.385, "least_and_most_buckling_of_a_column_A": [0.1, 0.69], "volume_per_cation_site_A3": 21.97, "by_element": {"Al": {"coordination": 4.0, "bond_A": 1.88, "bader_charge_e": 2.5}, "Sc": {"coordination": 4.0, "bond_A": 2.055, "bader_charge_e": 1.89}, "N": {"coordination": 3.8, "bond_A": 1.91, "bader_charge_e": -2.34}, "O": {"coordination": 2.8, "bond_A": 1.865, "bader_charge_e": -1.59}}, "mean_stress_in_the_plane_GPa": -7.4}, "gap_eV": {"r²SCAN+rVV10": 3.77, "HSE06": 4.66}}, "uniform_reversal": {"by the layered hexagonal structure": {"motion": "Each buckled layer flattens, and buckles the other way.", "barrier_meV_per_formula_unit": {"r²SCAN+rVV10": 427.3, "r²SCAN": 433.5, "PBEsol": 382.4, "LDA": 385.8, "HSE06": 425.9}, "polarisation_uC_per_cm2": {"r²SCAN+rVV10": 123.7, "r²SCAN": 123.6, "PBEsol": 122.8, "LDA": 124.5}, "steepest_slope_as_a_field_there_and_back_MV_per_cm": {"r²SCAN+rVV10": [35.8, 35.3], "r²SCAN": [35.8, 35.5], "PBEsol": [32.9, 32.2], "LDA": [34.2, 33.3]}, "reversed_state's_energy_meV_per_formula_unit": {"r²SCAN+rVV10": 11.1, "r²SCAN": 11.0, "PBEsol": 9.3, "LDA": 9.4}, "r²SCAN+rVV10": {"anions'_mean_travel_against_the_cations_A": 1.183, "effective_charge_of_an_anion_over_that_travel_e": -2.87, "images": {"charge_switched_uC_per_cm2": [0.0, 6.2, 17.7, 35.8, 60.9, 91.2, 124.4, 156.9, 187.0, 212.3, 230.4, 241.6, 247.5], "energy_meV_per_formula_unit": [0.0, 17.3, 71.6, 159.8, 275.3, 382.5, 427.1, 384.4, 278.9, 163.5, 77.0, 26.4, 11.1], "largest_force_left_eV_per_A": 0.04}}, "top": {"r²SCAN+rVV10": {"a_A": 3.157, "c_A": 4.579, "c_over_a": 1.451, "mean_u": 0.5009, "least_and_most_buckling_of_a_column_A": [-0.01, 0.0], "volume_per_cation_site_A3": 19.76, "by_element": {"Al": {"coordination": 3.2, "bond_A": 1.794, "bader_charge_e": 2.52}, "Sc": {"coordination": 4.1, "bond_A": 2.002, "bader_charge_e": 1.85}, "N": {"coordination": 3.2, "bond_A": 1.831, "bader_charge_e": -2.35}, "O": {"coordination": 2.2, "bond_A": 1.802, "bader_charge_e": -1.6}}, "mean_stress_in_the_plane_GPa": -39.5}, "gap_eV": {"r²SCAN+rVV10": 2.31, "HSE06": 3.12}}}}, "lowest_free_path_found": {"search": "PET-MAD relaxed 10 paths, towards 1 reversed state. The one that was kept, by its r²SCAN+rVV10 top, began as the route by the layered hexagonal structure, taken by single columns. It has 22 high summits in PET-MAD, of which r²SCAN+rVV10 refined 1.", "barrier_meV_per_formula_unit": {"r²SCAN+rVV10": 76.2, "r²SCAN": 73.1, "PBEsol": 73.0, "LDA": 76.6, "HSE06": 72.1}, "r²SCAN+rVV10": {"barrier_eV_per_cell": 3.66, "barrier_over_the_lowest_uniform_one": 0.18, "columns_at_the_top": {"under a fifth of the way": 11, "on their way": 3, "over four fifths of the way": 10}}, "top": {"r²SCAN+rVV10": {"a_A": 3.157, "c_A": 5.161, "c_over_a": 1.635, "mean_u": 0.4896, "least_and_most_buckling_of_a_column_A": [-0.72, 0.72], "volume_per_cation_site_A3": 22.27, "by_element": {"Al": {"coordination": 3.9, "bond_A": 1.872, "bader_charge_e": 2.5}, "Sc": {"coordination": 4.0, "bond_A": 2.051, "bader_charge_e": 1.89}, "N": {"coordination": 3.7, "bond_A": 1.902, "bader_charge_e": -2.34}, "O": {"coordination": 2.7, "bond_A": 1.866, "bader_charge_e": -1.6}}, "mean_stress_in_the_plane_GPa": -8.3}, "gap_eV": {"r²SCAN+rVV10": 3.61, "HSE06": 4.43}}}, "changes": {"from": "Al0.75Sc0.25N with O on 6.25% of the anion sites and compensating vacancies on 2.08% of the cation sites, as a (0001) film at 0% biaxial strain", "the barrier to uniform reversal by the layered hexagonal structure, in meV per formula unit": {"r²SCAN+rVV10": 144.3, "r²SCAN": 141.6, "PBEsol": 140.6, "LDA": 146.7, "HSE06": 142.0, "methods_agree_on_the_sign": "yes"}, "the barrier on the lowest free path found, in meV per formula unit": {"r²SCAN+rVV10": 3.9, "r²SCAN": 3.1, "PBEsol": 4.0, "LDA": 5.2, "HSE06": 2.2, "methods_agree_on_the_sign": "yes"}, "the polarisation that reverses by the layered hexagonal structure, in μC/cm²": {"r²SCAN+rVV10": 11.0, "r²SCAN": 10.7, "PBEsol": 11.3, "LDA": 11.8, "methods_agree_on_the_sign": "yes"}}, "r²SCAN+rVV10_structure_at_the_top_by_the_layered_hexagonal_structure": {"cell_A": [[9.471, 0.0, 0.0], [0.0, 10.936, 0.0], [0.0, 0.0, 9.158]], "fractional_positions": {"Al": "0.9976 0.0068 0.9733; 0.1522 0.2595 0.9676; 0.9968 0.1639 0.2234; 0.1624 0.4113 0.2376; 0.9967 0.0005 0.4675; 0.1535 0.2479 0.4731; 0.9885 0.1660 0.7181; 0.1528 0.4167 0.7012; 0.0016 0.4969 0.9681; 0.0057 0.6698 0.2214; 0.1650 0.9193 0.2215; 0.9922 0.5032 0.4711; 0.1660 0.7491 0.4684; 0.9966 0.6661 0.7183; 0.1603 0.9174 0.7183; 0.3259 0.1738 0.2192; 0.4994 0.4100 0.2274; 0.5039 0.2488 0.4755; 0.5078 0.7420 0.9624; 0.4990 0.9196 0.2217; 0.5053 0.7478 0.4754; 0.5050 0.9143 0.7182; 0.8331 0.2512 0.9718; 0.6634 0.1616 0.2217; 0.6710 0.9986 0.4710; 0.8283 0.2482 0.4706; 0.6698 0.1626 0.7231; 0.8377 0.4146 0.7214; 0.6765 0.5058 0.9644; 0.8392 0.7500 0.9708; 0.8380 0.9202 0.2273; 0.6742 0.5020 0.4775; 0.8390 0.7526 0.4698; 0.6799 0.6721 0.7185; 0.8380 0.9178 0.7136", "Sc": "0.1662 0.7477 0.9695; 0.3321 0.0034 0.9713; 0.4979 0.2648 0.9747; 0.3341 0.0001 0.4693; 0.3227 0.1722 0.7222; 0.5045 0.4227 0.7221; 0.3357 0.6507 0.2072; 0.3313 0.4912 0.4694; 0.3331 0.6618 0.7246; 0.6723 0.9944 0.9709; 0.8361 0.4137 0.2202; 0.6716 0.6710 0.2220", "N": "0.0016 0.0021 0.2236; 0.1571 0.2489 0.2181; 0.9928 0.1637 0.4716; 0.1422 0.4089 0.4684; 0.9994 0.0034 0.7179; 0.1408 0.2577 0.7241; 0.9937 0.1693 0.9707; 0.0138 0.5083 0.2158; 0.1653 0.7556 0.2152; 0.0021 0.6657 0.4726; 0.1537 0.9116 0.4675; 0.9963 0.5026 0.7238; 0.1548 0.7545 0.7233; 0.9900 0.6574 0.9678; 0.1543 0.9232 0.9728; 0.3328 0.0061 0.2234; 0.4986 0.2459 0.2211; 0.3285 0.1844 0.4735; 0.5211 0.4106 0.4835; 0.3331 0.9883 0.7182; 0.5102 0.2445 0.7285; 0.3157 0.1820 0.9691; 0.3324 0.4736 0.2429; 0.4960 0.7595 0.2178; 0.3352 0.6755 0.4697; 0.5140 0.9106 0.4738; 0.3168 0.4876 0.6981; 0.5162 0.7502 0.7209; 0.4983 0.9016 0.9668; 0.6674 0.9966 0.2217; 0.8296 0.2357 0.2287; 0.6641 0.1622 0.4703; 0.8334 0.4151 0.4707; 0.6712 0.9982 0.7208; 0.8276 0.2509 0.7147; 0.6729 0.1719 0.9748; 0.8362 0.4144 0.9714; 0.6546 0.4944 0.2141; 0.8511 0.7589 0.2298; 0.6730 0.6665 0.4702; 0.8343 0.9178 0.4708; 0.6869 0.5109 0.7288; 0.8395 0.7553 0.7118; 0.6759 0.6696 0.9714; 0.8502 0.9095 0.9708", "O": "0.1565 0.4164 0.9713; 0.5105 0.4396 0.9680; 0.3499 0.6601 0.9639"}}, "run_times": ["one route's r²SCAN+rVV10 relaxations and elastic bands in our DFT code, with starts and steps from PET-MAD (95 atoms): 598 s on 8 vCPUs (AMD EPYC 9755).", "a search for paths with PET-MAD, and its r²SCAN+rVV10 saddles in our DFT code, 2 runs (95 atoms): 2,504 to 6,586 s each on 16 vCPUs (AMD EPYC 9755).", "r²SCAN+rVV10 single points in our DFT code, with a search for lower electronic states and Bader charges (95 atoms): 512 s on 8 vCPUs (AMD EPYC 9755).", "the phases, bands and saddle relaxed again in r²SCAN, in our DFT code, with steps from PET-MAD (95 atoms): 440 s on 8 vCPUs (AMD EPYC 9755).", "r²SCAN single points in our DFT code, with a search for lower electronic states (95 atoms): 253 s on 8 vCPUs (AMD EPYC 9755).", "the phases, bands and saddle relaxed again in PBEsol, in our DFT code, with steps from PET-MAD (95 atoms): 422 s on 8 vCPUs (AMD EPYC 9755).", "PBEsol single points in our DFT code, with a search for lower electronic states (95 atoms): 49 s on 8 vCPUs (AMD EPYC 9755).", "the phases, bands and saddle relaxed again in LDA, in our DFT code, with steps from PET-MAD (95 atoms): 541 s on 8 vCPUs (AMD EPYC 9755).", "LDA single points in our DFT code, with a search for lower electronic states (95 atoms): 48 s on 8 vCPUs (AMD EPYC 9755).", "HSE06 single points in our DFT code, with a search for lower electronic states (95 atoms): 26 s on one H100.", "r²SCAN+rVV10 single points in our DFT code, with a search for lower electronic states and Berry phases (95 atoms): 425 s on 8 vCPUs (AMD EPYC 9755).", "r²SCAN single points in our DFT code, with a search for lower electronic states and Berry phases (95 atoms): 385 s on 8 vCPUs (AMD EPYC 9755).", "PBEsol single points in our DFT code, with a search for lower electronic states and Berry phases (95 atoms): 104 s on 8 vCPUs (AMD EPYC 9755).", "LDA single points in our DFT code, with a search for lower electronic states and Berry phases (95 atoms): 94 s on 8 vCPUs (AMD EPYC 9755)."]}